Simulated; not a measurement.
{"formula": "Gd2H2Br3Cl", "space_group": "P3m1", "property": "Bader charges", "method": {"name": "r²SCAN+rVV10, with Bader's analysis of the density", "program": "our DFT code", "known_error": "In our tests on over 100 crystals, our DFT code's and VASP's mean charges of an element differed by 0.01 e in the median, and by about 0.3 e at most, in perchlorates, where our DFT code's match a calculation with all the electrons."}, "notes": ["A Bader charge is not an oxidation state: in a salt it's usually smaller, and in an alloy it also counts how the atoms share the space.", "Our own script averages the atoms' charges, and gives any maximum of the density on a bond between two like atoms of a non-metal or metalloid to those atoms.", "The remaining notes are on the crystal's structure and ground state.", "The gap of a halide in r²SCAN+rVV10 is typically 25 to 35% too narrow, by our tests.", "r²SCAN+rVV10 can choose the wrong magnetic order, or give one to a crystal that really has none."], "values": {"mean_charges_e": {"Gd": 1.93, "H": -0.6, "Br": -0.65, "Cl": -0.71}, "mean_basin_volumes_Å3": {"Gd": 15.7, "H": 7.4, "Br": 33.3, "Cl": 29.3}}, "structure": {"cell": {"a": 3.843, "c": 13.713}, "sites": [["Gd", "1a", 0, 0, 0], ["Gd", "1a", 0, 0, 0.4882], ["H", "1b", "1/3", "2/3", 0.4896], ["H", "1c", "2/3", "1/3", -0.0001], ["Br", "1b", "1/3", "2/3", 0.1403], ["Br", "1b", "1/3", "2/3", 0.8596], ["Br", "1c", "2/3", "1/3", 0.6292], ["Cl", "1c", "2/3", "1/3", 0.3622]], "relaxed_in": "r²SCAN+rVV10", "starting_structure": "a calculated one from the Open Quantum Materials Database"}, "ground_state": {"method": "r²SCAN+rVV10", "program": "our DFT code", "energy_above_hull_meV_per_atom": 0, "magnetic_order": "antiferromagnetic"}, "run_times": {"this_property": ["Our DFT code, r²SCAN+rVV10 single point with Bader charges (16 atoms, 144 k-points, spin-polarised): 96 s on 16 vCPUs (Intel Xeon)."]}}